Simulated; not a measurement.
{"formula": "Rb2ThI4Br2", "space_group": "C2/m", "property": "relaxed structure and formation energy", "method": {"name": "r²SCAN+rVV10", "program": "our DFT code"}, "notes": ["The values with spin–orbit coupling rest on a further run, with no atom moved. All the others leave it out. In our tests on ThN and ThTe, the coupling raised the formation energy by 0.01 eV per atom in our DFT code, but by 0.06 and 0.03 in VASP.", "The hull is built from a list of measured and predicted phases of these elements, in the same method. Most of those were relaxed by a learned potential and then loosely by DFT, which in a few left the potential's cell as it was.", "In our tests the cohesive energies of Th to Cm missed by up to 1 eV per atom.", "The formation energy is relative to bcc Rb, fcc Th, solid I₂ and solid Br₂.", "Our list of phases has no other structure of this formula, so none was compared.", "Thorium has no stable isotope, so this crystal is radioactive.", "The gap of a halide in r²SCAN+rVV10 is typically 25 to 35% too narrow, by our tests.", "With spin–orbit coupling a gap in r²SCAN+rVV10 is usually too narrow, so it needn't be nearer the real one than the gap without."], "values": {"formation_energy_eV_per_atom": -1.721, "energy_above_hull_meV_per_atom": 15, "cohesive_energy_eV_per_atom": 3.59, "band_gap_eV": 3.56, "gap_is_direct": true, "least_direct_gap_eV": 3.56, "density_g_per_cm3": 4.64, "volume_Å3_per_atom": 42.56, "magnetic_order": "none", "formation_energy_with_spin_orbit_eV_per_atom": -1.712, "band_gap_with_spin_orbit_eV": 3.43, "least_direct_gap_with_spin_orbit_eV": 3.43, "dimensions_of_bonding": 3, "is_polar": false, "nearest_neighbours_Å": {"Th–Br": 2.81, "Th–I": 3.07, "Rb–Br": 3.45}, "neighbours": {"Rb": "3 Br (1 at 3.45 and 2 at 4.21 Å) and 8 I at 3.84 to 4.25 Å [1 more Br at 5.03 Å]", "Th": "2 Br at 2.81 Å and 4 I at 3.07 Å [ThBr₂I₄ octahedron]", "I": "1 Th at 3.07 Å and 4 Rb at 3.84 to 4.25 Å", "Br": "1 Th at 2.81 Å and 3 Rb (1 at 3.45 and 2 at 4.21 Å)"}, "lowest_mixture_of_other_formulas": [{"formula": "Rb2ThI6", "space_group": "P2_1/c", "share_of_atoms": 0.667, "formation_energy_eV_per_atom": -1.584, "structure_is_from": "Alexandria"}, {"formula": "Rb2ThBr6", "space_group": "C2/c", "share_of_atoms": 0.333, "formation_energy_eV_per_atom": -2.041, "structure_is_from": "our own calculations"}], "energy_above_that_mixture_meV_per_atom": 15}, "structure": {"cell": {"a": 13.784, "b": 8.373, "c": 8.479, "beta": 128.48}, "sites": [["Rb", "4i", 0.2487, 0, 0.7714], ["Th", "2a", 0, 0, 0], ["I", "8j", 0.0408, 0.2571, 0.2947], ["Br", "4i", 0.2541, 0, 0.184]], "relaxed_in": "r²SCAN+rVV10", "before_relaxation": {"source": "a calculated one from the Alexandria database", "space_group": "C2/m", "cell": {"a": 14.414, "b": 8.619, "c": 8.586, "beta": 125.69}, "sites": [["Rb", "4i", 0.2452, 0, 0.748], ["Th", "2a", 0, 0, 0], ["I", "8j", 0.0448, 0.2519, 0.2929], ["Br", "4i", 0.2342, 0, 0.147]]}}, "notes_on_the_results": {"notes": ["DFT reaches this structure both by itself and after a learned potential has taken the relaxation's first steps. No distortion of lower symmetry was looked for, except any that an order of spins or orbitals brings, so the crystal may be unstable against one.", "No moments survive from a start with parallel spins.", "The band gap is direct, at Γ."], "on_the_method": {"known_error": "On compounds with a large volume per atom in our tests, it missed measured formation enthalpies by 0.06 eV per atom and volumes by 1.7% on average. Its competing phases and elements may have used any of our builds. Put on one zero, their energies agreed within 0.13 meV per atom in nine of ten, but about one magnetic run in fifty ended in another state."}}, "run_times": {"relaxation_and_ground_state": ["The learned potential PET-MAD, first guess at the structure, which DFT may not use (9 atoms): 8 s on 4 vCPUs (AMD EPYC).", "Our DFT code, r²SCAN+rVV10 single point, 3 runs (9 atoms): from 7 s (16 k-points) to 22 s (24 k-points, spin-polarised) on 4 vCPUs (Intel Xeon), summing to 50 s.", "Our DFT code, r²SCAN+rVV10 relaxation, 2 runs (9 atoms): 13 s (5×5×5 k-mesh, 2 steps) and 14 s (24 k-points, 7 steps) on 16 vCPUs (Intel Xeon).", "Our DFT code, r²SCAN+rVV10 relaxation, 2 runs (9 atoms, 16 k-points): 13 s (2 steps) and 33 s (6 steps) on 4 vCPUs (Intel Xeon).", "Our DFT code, r²SCAN+rVV10 single point with band energies (9 atoms, 3×3×3 k-mesh, bands at 73 k-points): 13 s on 16 vCPUs (Intel Xeon).", "Our DFT code, r²SCAN+rVV10 single point with band energies (9 atoms, 3×3×3 k-mesh, bands at 5 k-points): 15 s on 4 vCPUs (Intel Xeon).", "Our DFT code, r²SCAN+rVV10+SOC single point with band energies, 2 runs (9 atoms, 16 k-points): 13 s (bands at 10 k-points) and 20 s (with a search for the band edges over many further k-points) on 16 vCPUs (Intel Xeon).", "Together these used 27 vCPU-minutes."]}}